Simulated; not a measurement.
{"material": "amorphous SiO₂/largely crystalline HfO₂ with an oxide layer of Dy, at 3.6×10¹⁴ cations/cm²", "family": "thinner and thicker dipole layers between amorphous silica and largely crystalline hafnia", "design": {"dopant": "Dy", "codopant": null, "share": 50, "cations": 4}, "added_cations_1e14_per_cm2": {"Dy": 3.63}, "method": "Learned potentials made this structure. NEP89 quenched the two films, and PET-MAD relaxed them, and then, with every mass set to 25 u, melted the middle of the stack at 5000 K, held it at 3200 K for 4.5 ps, cooled it to 1400 K in 9 ps and then to 100 K, and relaxed it. r²SCAN in our DFT code at 500 eV (PAW, Γ point, dipole correction) then relaxed it for up to 12 steps, towards 0.12 eV/Å. Atoms tagged 0 stayed where the potentials put them, and those tagged 2 moved as one body. The undoped stacks' and crystalline oxides' values were calculated beforehand in our DFT code, with the same PAW files. A threshold shift is the vacuum step of a blank, which is the same stack with a layer of HfO₂, less this stack's. The learned potential is poor for open 4f shells, so it melted Y in place of Dy, and only the DFT relaxation tells the two apart. There Dy is trivalent, with its 4f electrons held in the core, so their levels are left out of the gap. The blank's layer has as many cations as this one. What HSE06 adds to the blank is taken from a blank with eight. No cell was tested for whether bonds still join the silica to the hafnia.", "check_against_measurements": "At this dose the method failed its check. With La, Al and Y, mean shifts from the blank were 0.165 V off, where predicting no shift gives 0.166, though the three came out in the measured order. From the stack with no layer, which wasn't the check's zero, they were 0.05 V off. The measured values were interpolated or scaled from other doses, and the other elements and quantities are unchecked at this one. Measured with Dy alone, in other stacks: about −0.25 V from a 1 nm cap, of which an unknown share reached the interface (Van Elshocht et al., Journal of Vacuum Science and Technology B 27, 209, 2009).", "limits": "There is no silicon channel, gate metal or fixed charge, and the layer was put at the interface by hand. The potentials have no explicit long-range electrostatics. PET-MAD's energies favour large dipoles more than r²SCAN's do, so it probably exaggerates differences between layers. The slab's free faces can set its gap. The melt's height is fixed by an assumed volume for each oxide, which the added thickness mostly repeats.", "note": "This is one small glass. Its step scatters from glass to glass by 0.6 to 1.2 V, depending on the layer, so only the mean of many is a prediction. A state's shares are as our DFT code divides it among the atoms, and another division would give other shares.", "caution": "Some of these results are doubtful; see the notes after them.", "zero_of_the_shifts": "The blank only adds HfO₂ to HfO₂, which should shift nothing, yet its vacuum step lies 0.21 ± 0.05 V from that of the stack with no layer, for an unknown cause. So the zero of these shifts is unsure by about that much, and those from the blank were mostly more negative than the measured ones. This layer's mean shift is negative from the blank and positive from the stack with no layer, so the calculation doesn't show which way it moves a threshold.", "threshold_shift_of_all_cells_V": {"mean": -0.096, "standard_error": 0.072, "cells": 127, "mean_from_the_stack_with_no_layer": 0.116}, "r2SCAN": {"vacuum_step_hafnia_less_silica_eV": -1.597, "slab_gap_eV": 4.252, "highest_filled_state_shares": {"Si": 0.0, "O": 0.94, "Hf": 0.04, "Dy": 0.01}, "lowest_empty_state_shares": {"Si": 0.0, "O": 0.48, "Hf": 0.45, "Dy": 0.07}, "threshold_shift_V": 0.011, "largest_force_left_eV_per_angstrom": 0.101, "dopants": {"Dy": {"effective_coordination_number": 5.62, "oxygen_bond_angstrom": 2.29, "share_of_its_oxygens_on_Si": 0.43, "share_of_its_oxygens_on_Hf": 0.76}}, "Si_O_Si_bridges": 42, "oxygens_on_one_Si": 13, "O_O_bonds": 0}, "structure_from_the_learned_potentials": {"cell_angstrom": [10.5, 10.5, 28.0], "elements": "Si Si Si Si O Si O O O O O O O O Si O Si O O O O Si Si O Si O Si Si O Si O Si O O Si O O Si Si O Si O O O Si O Si O O O O O O O O Si O O O Si O O O O O O Si O O O Si O O O O Hf Hf Hf O O Hf O Hf O Hf O O Hf O O Hf Hf O O Hf Hf O O Hf Hf O O O O Hf O O Hf O Hf O O Hf O O O O O O O Hf O O O O Hf Hf O O O O O Hf Hf O O O O O O O O Hf Hf O Dy O O Dy Dy O O O Dy", "tags": "1011010101001010100110011001000000101001000111001101111100101101010111101222222221111221111221211111112211122121212122121112112122111222121222221111111111", "positions_angstrom": [[5.816, 6.499, 15.113], [0.029, 0.477, 6.316], [4.8, 1.1, 15.346], [0.894, 6.074, 13.432], [0.359, 4.674, 5.677], [8.145, 2.755, 11.408], [9.82, 3.483, 7.699], [8.235, 1.185, 11.845], [0.684, 6.24, 7.887], [7.154, 7.245, 14.556], [0.181, 1.954, 5.665], [3.672, 9.9, 7.969], [10.38, 7.367, 10.206], [10.15, 7.222, 5.688], [4.096, 4.09, 9.48], [7.643, 7.976, 5.766], [10.338, 6.075, 9.275], [6.54, 6.491, 7.564], [8.519, 3.264, 5.396], [3.904, 2.755, 10.469], [1.2, 2.534, 10.962], [5.299, 6.483, 8.576], [2.772, 0.63, 7.367], [3.938, 10.245, 15.06], [8.155, 10.122, 11.326], [7.267, 3.893, 7.619], [9.726, 9.904, 8.837], [0.388, 3.861, 11.493], [4.418, 3.445, 8.068], [9.18, 8.419, 6.193], [9.658, 9.838, 5.517], [4.358, 3.107, 6.498], [4.987, 6.878, 5.486], [2.139, 1.494, 8.595], [0.182, 8.574, 11.272], [1.559, 10.446, 6.525], [4.748, 7.735, 15.055], [0.732, 6.16, 6.257], [6.57, 6.749, 5.976], [5.283, 8.044, 9.087], [3.713, 6.039, 6.148], [9.44, 8.628, 7.812], [3.912, 6.239, 7.752], [5.816, 1.171, 14.066], [2.343, 2.594, 9.81], [2.968, 8.019, 10.12], [8.556, 4.02, 8.574], [9.779, 0.637, 7.761], [6.831, 9.447, 11.883], [1.58, 9.08, 12.054], [2.232, 6.563, 5.755], [1.152, 4.648, 12.687], [5.134, 5.328, 9.749], [9.396, 9.293, 12.05], [8.281, 3.05, 9.83], [3.088, 9.0, 11.457], [7.074, 5.351, 5.326], [8.817, 5.601, 8.897], [2.35, 6.634, 13.837], [9.993, 3.36, 6.088], [0.229, 4.838, 10.246], [9.455, 3.423, 12.11], [3.708, 4.437, 5.8], [0.376, 9.712, 9.943], [3.584, 1.677, 6.409], [3.928, 8.749, 12.813], [7.146, 3.866, 5.994], [2.457, 4.189, 9.316], [3.963, 10.101, 10.576], [8.35, 10.106, 9.721], [4.013, 9.035, 9.297], [5.812, 2.971, 5.764], [7.613, 3.212, 14.631], [0.741, 6.633, 22.622], [7.745, 6.632, 22.614], [4.244, 0.014, 21.144], [5.993, 2.678, 22.244], [7.744, 0.016, 21.146], [5.994, 4.149, 20.852], [9.496, 6.677, 20.659], [9.493, 2.678, 22.251], [7.918, 9.952, 15.042], [4.224, 9.373, 17.411], [7.788, 1.555, 16.954], [0.849, 9.37, 17.129], [5.995, 6.676, 20.659], [9.494, 4.149, 20.86], [4.555, 4.174, 17.183], [4.105, 7.906, 18.778], [2.712, 5.136, 16.941], [7.882, 9.738, 17.098], [7.744, 5.264, 21.141], [7.74, 3.826, 22.672], [0.851, 5.468, 19.07], [0.744, 5.266, 21.147], [5.963, 3.318, 13.756], [1.02, 2.728, 18.005], [9.052, 8.058, 17.035], [2.769, 8.37, 14.576], [2.379, 1.474, 18.608], [5.415, 5.155, 14.297], [4.362, 5.398, 18.934], [2.49, 1.429, 20.662], [2.493, 9.402, 20.86], [8.579, 1.587, 15.167], [0.729, 0.202, 19.037], [0.021, 5.89, 14.796], [0.742, 0.016, 21.147], [5.996, 1.426, 20.661], [5.915, 6.82, 18.569], [2.49, 6.68, 20.663], [4.01, 2.585, 18.262], [4.244, 5.264, 21.143], [6.292, 3.462, 17.966], [4.245, 6.631, 22.617], [4.444, 2.702, 15.479], [9.493, 9.4, 20.855], [4.244, 3.823, 22.67], [4.323, 0.168, 19.02], [5.994, 9.398, 20.855], [5.991, 1.635, 18.495], [7.633, 0.238, 18.975], [7.697, 6.021, 19.023], [0.743, 1.383, 22.622], [0.818, 8.903, 15.121], [9.608, 6.492, 18.435], [2.494, 2.678, 22.247], [2.491, 0.094, 17.159], [7.742, 9.074, 22.672], [0.74, 9.076, 22.672], [0.812, 7.83, 18.375], [5.753, 5.937, 16.685], [2.484, 6.582, 18.415], [2.492, 7.928, 22.248], [4.244, 9.073, 22.671], [0.744, 3.826, 22.674], [9.771, 0.086, 16.904], [7.744, 1.383, 22.621], [6.228, 8.58, 17.536], [4.243, 1.381, 22.616], [2.494, 4.15, 20.858], [9.493, 1.429, 20.665], [5.994, 7.926, 22.244], [9.493, 7.927, 22.245], [0.014, 7.224, 12.671], [0.639, 4.223, 16.268], [2.727, 8.095, 16.675], [9.501, 5.001, 17.251], [5.958, 9.287, 13.741], [9.619, 1.724, 18.387], [6.749, 3.347, 11.965], [5.491, 0.554, 16.752], [10.247, 2.409, 15.475], [9.329, 7.864, 14.553]]}, "structure_after_r2SCAN": {"cell_angstrom": [10.5, 10.5, 28.0], "elements": "Si Si Si Si O Si O O O O O O O O Si O Si O O O O Si Si O Si O Si Si O Si O Si O O Si O O Si Si O Si O O O Si O Si O O O O O O O O Si O O O Si O O O O O O Si O O O Si O O O O Hf Hf Hf O O Hf O Hf O Hf O O Hf O O Hf Hf O O Hf Hf O O Hf Hf O O O O Hf O O Hf O Hf O O Hf O O O O O O O Hf O O O O Hf Hf O O O O O Hf Hf O O O O O O O O Hf Hf O Dy O O Dy Dy O O O Dy", "tags": "1011010101001010100110011001000000101001000111001101111100101101010111101222222221111221111221211111112211122121212122121112112122111222121222221111111111", "positions_angstrom": [[5.83, 6.557, 14.971], [0.029, 0.477, 6.316], [4.761, 1.153, 15.167], [0.926, 6.108, 13.367], [0.359, 4.674, 5.677], [8.148, 2.757, 11.381], [9.82, 3.483, 7.699], [8.273, 1.2, 11.876], [0.684, 6.24, 7.887], [7.151, 7.321, 14.401], [0.181, 1.954, 5.665], [3.672, 9.9, 7.969], [10.328, 7.428, 10.142], [10.15, 7.222, 5.688], [4.06, 4.104, 9.46], [7.643, 7.976, 5.766], [10.329, 6.101, 9.266], [6.54, 6.491, 7.564], [8.519, 3.264, 5.396], [3.855, 2.795, 10.478], [1.155, 2.559, 10.931], [5.299, 6.483, 8.576], [2.772, 0.63, 7.367], [3.906, 10.296, 14.885], [8.173, 10.141, 11.328], [7.267, 3.893, 7.619], [9.726, 9.904, 8.837], [0.367, 3.886, 11.49], [4.418, 3.445, 8.068], [9.18, 8.419, 6.193], [9.658, 9.838, 5.517], [4.358, 3.107, 6.498], [4.987, 6.878, 5.486], [2.139, 1.494, 8.595], [0.203, 8.584, 11.249], [1.559, 10.446, 6.525], [4.756, 7.793, 14.977], [0.732, 6.16, 6.257], [6.57, 6.749, 5.976], [5.289, 8.044, 9.088], [3.713, 6.039, 6.148], [9.44, 8.628, 7.812], [3.912, 6.239, 7.752], [5.783, 1.212, 13.895], [2.31, 2.613, 9.792], [2.951, 8.046, 10.088], [8.556, 4.02, 8.574], [9.779, 0.637, 7.761], [6.835, 9.46, 11.814], [1.602, 9.145, 12.029], [2.232, 6.563, 5.755], [1.148, 4.633, 12.703], [5.104, 5.334, 9.752], [9.41, 9.296, 12.06], [8.336, 3.01, 9.805], [3.096, 9.034, 11.411], [7.074, 5.351, 5.326], [8.817, 5.601, 8.897], [2.39, 6.642, 13.752], [9.993, 3.36, 6.088], [0.247, 4.912, 10.282], [9.427, 3.464, 12.1], [3.708, 4.437, 5.8], [0.385, 9.741, 9.942], [3.584, 1.677, 6.409], [3.965, 8.728, 12.723], [7.146, 3.866, 5.994], [2.423, 4.19, 9.253], [3.981, 10.123, 10.538], [8.371, 10.135, 9.728], [4.026, 9.04, 9.28], [5.812, 2.971, 5.764], [7.56, 3.255, 14.488], [0.785, 6.716, 22.426], [7.788, 6.716, 22.418], [4.288, 0.097, 20.948], [6.037, 2.762, 22.048], [7.788, 0.099, 20.95], [6.037, 4.232, 20.656], [9.54, 6.761, 20.463], [9.537, 2.761, 22.055], [7.95, 10.023, 14.871], [4.26, 9.429, 17.241], [7.811, 1.608, 16.769], [0.872, 9.436, 16.988], [6.039, 6.76, 20.463], [9.538, 4.232, 20.664], [4.579, 4.251, 16.986], [4.15, 7.974, 18.603], [2.747, 5.211, 16.747], [7.926, 9.81, 16.924], [7.788, 5.347, 20.945], [7.784, 3.909, 22.476], [0.898, 5.527, 18.869], [0.788, 5.349, 20.951], [5.912, 3.356, 13.615], [1.066, 2.784, 17.802], [9.094, 8.124, 16.853], [2.762, 8.416, 14.448], [2.425, 1.542, 18.411], [5.406, 5.212, 14.166], [4.399, 5.469, 18.74], [2.534, 1.513, 20.466], [2.536, 9.485, 20.664], [8.589, 1.657, 14.97], [0.76, 0.282, 18.845], [0.017, 6.002, 14.707], [0.786, 0.099, 20.951], [6.039, 1.509, 20.465], [5.956, 6.894, 18.385], [2.534, 6.763, 20.467], [4.048, 2.659, 18.06], [4.288, 5.348, 20.947], [6.324, 3.532, 17.763], [4.289, 6.714, 22.421], [4.406, 2.753, 15.295], [9.536, 9.484, 20.659], [4.288, 3.907, 22.474], [4.362, 0.241, 18.83], [6.038, 9.481, 20.659], [6.031, 1.709, 18.286], [7.681, 0.306, 18.787], [7.738, 6.094, 18.839], [0.787, 1.467, 22.426], [0.825, 8.962, 14.975], [9.636, 6.535, 18.236], [2.537, 2.761, 22.051], [2.523, 0.151, 16.983], [7.786, 9.158, 22.476], [0.784, 9.159, 22.476], [0.826, 7.892, 18.222], [5.819, 5.99, 16.528], [2.517, 6.653, 18.229], [2.536, 8.012, 22.052], [4.288, 9.156, 22.475], [0.788, 3.909, 22.478], [9.807, 0.164, 16.728], [7.788, 1.466, 22.425], [6.277, 8.652, 17.364], [4.287, 1.465, 22.42], [2.538, 4.234, 20.662], [9.537, 1.512, 20.469], [6.038, 8.01, 22.048], [9.536, 8.01, 22.049], [0.092, 7.25, 12.548], [0.684, 4.265, 16.11], [2.723, 8.156, 16.542], [9.532, 4.998, 17.115], [5.963, 9.34, 13.676], [9.651, 1.812, 18.195], [6.72, 3.344, 11.838], [5.491, 0.619, 16.552], [10.245, 2.486, 15.294], [9.342, 7.966, 14.371]]}, "notes_on_the_results": {"known_limit": "Where our DFT code holds a lanthanide's 4f shell in the core, it uses pslibrary's PAW files with an added f projector. That projector was set by agreement with VASP, so a repeat in VASP isn't wholly independent. "}, "run_times": ["melt and quench of 2 cells with the learned potential PET-MAD, 64 runs (154 atoms): 2,453 to 8,651 s each on 4 vCPUs (AMD EPYC, Intel Xeon).", "r²SCAN relaxation in our DFT code, 128 runs (154 atoms): 119 to 1,497 s each on 16 vCPUs (AMD EPYC, Intel Xeon).", "HSE06 single point in our DFT code, 4 runs (154 atoms): 420 to 805 s each on 16 vCPUs (AMD EPYC, Intel Xeon)."]}